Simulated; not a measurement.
{"formula": "MgZnO2", "space_group": "Pmc2_1", "property": "a dopant's or impurity's charge states, levels and formation energy", "of": {"defect": "Br on O's site", "site": ["O", "2a", 0, 0.1638, 0.6163]}, "series": ["Guests on O's site in MgZnO2 (Pmc2_1)", "Br on O's site in different crystals"], "results": {"r²SCAN": {"method": {"name": "r²SCAN supercell at one k-point, searched from several starting structures in PBEsol, corrected for its size, and set against HSE06's band edges, with the energies of the states that are stable or nearly so from a larger supercell of 160 atoms", "program": "VASP 6.6.1 for the supercells and the alignment of the band edges, and our DFT code for the host's permittivities, gap in HSE06 and competing phases, with our own scripts for the search, the relaxations and the size correction", "known_error": "As it's run here, 16 levels of single donors were 0.12 eV from measured ones on average, or 39% of their mean depth. It gave no value for 4 more, which may be the harder ones. The tests of the method as it's run here weren't blind: the calculation, and our rules for which values count, were refined after results on those cases had been seen, though nothing was fitted to them. With earlier builds and no larger supercell, a blind test missed our pass mark on 20 donors, whose depths were 0.15 eV from measured ones on average (75% of the mean depth). Formation energies were checked only for 8 interstitial 3d metals in Si, and were 0.43 eV (16%) from measured ones on average, and mostly too low.", "formation_energies": "They are VASP's, all lowered by 0.18 eV, which is our DFT code's difference from it on single points at a charge of +1, each with its own elements. That is because VASP's PAW files here are lighter."}, "values": {"host_band_gap_in_HSE06_eV": 3.87, "stable_charges": [1, 0], "further_charges_may_be_stable": true, "transition_levels": [{"charges": "+1/0", "rests_on": "a hydrogen-like model with r²SCAN's band mass", "above_valence_band_eV": 3.78, "below_conduction_band_eV": 0.08, "kind": "shallow donor"}], "formation_energy_with_fermi_level_at_valence_band_top_eV": {"+1": -1.45, "0": 2.33}, "formation_energy_with_fermi_level_in_mid_gap_eV": 0.48, "growth_for_these_energies": {"favours_the_defect": "most", "chemical_potentials_from_elements_at_0_K_eV": {"Br": -1.57, "O": -3.28}, "in_equilibrium_with": ["the phases into which the crystal would decompose, in its place", "elemental Zn", "solid ZnBr₂ from the Materials Project", "solid ZnO from the Materials Project"]}}, "bader_charges": {"method": "Bader's partition of r²SCAN's density in our DFT code, on VASP's structures and spins, in units of e. They are usually much smaller than formal charges.", "by_the_cell's_charge": {"+1": {"guest": -0.7, "atom_that_it_replaces": -1.5, "nearest_neighbours": [{"element": "Mg", "count": 2, "mean_charge": 1.73, "in_the_perfect_crystal": 1.74}, {"element": "Zn", "count": 2, "mean_charge": 1.21, "in_the_perfect_crystal": 1.27}]}}}, "second_code": {"method": "Our DFT code repeated the stable states in r²SCAN as single points on VASP's structures and spins, with its own PAW files and its own energies of the elements. It then searched each for a lower electronic state, with the spin free and the atoms held. The structures, the band edges, any change in a larger supercell and any hydrogen-like estimate are taken from the first calculation, so those aren't checked.", "formation_energy_from_the_elements_in_mid_gap": {"VASP_eV": 2.37, "dft_eV": 2.2, "difference_as_percent": -7.5}, "search_by_charge": {"+1": "It found no state more than 0.05 eV lower."}}}, "HSE06": {"method": {"name": "HSE06 supercell at one k-point, with the atoms relaxed from where r²SCAN left them after a search in PBEsol, and corrected for its size, with r²SCAN's changes of energy in a larger supercell of 160 atoms", "program": "Our DFT code, after the semilocal runs in VASP 6.6.1, with our own scripts for the search, the relaxations and the size correction", "known_error": "As it's run here, 19 levels of single donors were 0.10 eV from measured ones on average, or 32% of their mean depth. It gave no value for 1 more, which may be the harder ones. The tests of the method as it's run here weren't blind: the calculation, and our rules for which values count, were refined after results on those cases had been seen, though nothing was fitted to them. With an earlier build of VASP, no larger supercell and the atoms held, a blind test missed our pass mark on 20 donors, whose depths were 0.13 eV from measured ones on average (59% of the mean depth)."}, "values": {"host_band_gap_eV": 3.87, "stable_charges": [1, 0], "further_charges_may_be_stable": true, "transition_levels": [{"charges": "+1/0", "rests_on": "a hydrogen-like model with r²SCAN's band mass", "above_valence_band_eV": 3.78, "below_conduction_band_eV": 0.08, "kind": "shallow donor"}]}}, "DD-RSH-CAM": {"method": {"name": "DD-RSH-CAM supercell at one k-point, with the atoms relaxed from where r²SCAN left them after a search in PBEsol, and corrected for its size, with r²SCAN's changes of energy in a larger supercell of 160 atoms", "program": "Our DFT code, after the semilocal runs in VASP 6.6.1, with our own scripts for the search, the relaxations and the size correction", "known_error": "As it's run here, 20 levels of single donors were 0.15 eV from measured ones on average, or 50% of their mean depth, and mostly too deep. The tests of the method as it's run here weren't blind: the calculation, and our rules for which values count, were refined after results on those cases had been seen, though nothing was fitted to them. With an earlier build of VASP, no larger supercell and the atoms held, a blind test missed our pass mark on 17 donors, whose depths were 0.19 eV from measured ones on average (79% of the mean depth)."}, "values": {"host_band_gap_eV": 5.73, "stable_charges": [1, 0], "further_charges_may_be_stable": true, "transition_levels": [{"charges": "+1/0", "rests_on": "a hydrogen-like model with r²SCAN's band mass", "above_valence_band_eV": 5.65, "below_conduction_band_eV": 0.08, "kind": "shallow donor"}]}}}, "agreement": "The functionals r²SCAN, HSE06 and DD-RSH-CAM agree that this defect can turn positive (a donor level), and that it is stable at a charge of +1 and 0. A level counts here however deep it is, and needn't dope the crystal. Further charges may be stable in each. The one level that can be compared is (+1/0): r²SCAN, HSE06 and DD-RSH-CAM make it shallow by the same hydrogen-like model, and differ by 1% of the gap. These results aren't independent: the hybrids start from r²SCAN's structures and spins, or from each other's, and try no other charge, and r²SCAN takes HSE06's band edges.", "formation_energy_from_the_elements_in_mid_gap": {"about": "The guest comes from its element at 0 K, and any atom that it replaces returns to its own, so no compound limits their chemical potentials. The Fermi level is in the middle of HSE06's gap, and each method has its own lowest charge there. The elements have r²SCAN's structures and magnetic orders in each method, but for weak moments and moves worth under 0.05 eV, and any change that r²SCAN found in a larger supercell is added in each. Unless it's noted otherwise, the r²SCAN and rev-vdW-DF2 values are VASP's, shifted by our DFT code's difference from it on single points in r²SCAN. The HSE06 value comes from the same code and supercells as its levels, with no dispersion forces. The rev-vdW-DF2 value comes from single points in VASP on r²SCAN's structures and spins, at each charge within 0.5 eV of the lowest in r²SCAN. HSE06's and rev-vdW-DF2's formation energies haven't been checked against measurements.", "r²SCAN": {"program": "VASP, shifted towards our DFT code", "charge": 1, "energy_eV": 2.2}, "HSE06": {"program": "our DFT code", "charge": 1, "energy_eV": 2.14, "by_charge_with_fermi_level_at_valence_band_top_eV": {"+1": 0.21}}, "rev-vdW-DF2": {"program": "VASP, shifted towards our DFT code", "charge": 1, "energy_eV": 2.45}, "agreement": {"on_the_sign": "they agree", "spread_eV": 0.31, "spread_as_percent_of_the_mean_size": 14}}, "explaining_quantities": {"about": "These are for the first supercell, and the charges that came out stable, except those whose energy is only an estimate. Each functional relaxes from the last one's structure, and stops once it's predicted to gain under 8 meV more (16 in r²SCAN, after its first step), so distances may be a few hundredths of an Å off its own minimum, or still the last one's. One k-point can split bonds that should be equal, by as much as 6% for a soft centre in a narrow gap, and so a splitting of that size doesn't show a real distortion. A guest's move off its site may be false too. Orbitals are Kohn–Sham ones at the supercell's one k-point, which misses the band edges, and count from that functional's own valence-band top with no correction for the cell's charge, so they aren't transition levels. The nearest atoms needn't all be bonded.", "host_band_edges_on_r²SCAN's_structure_with_the_mean_potentials_aligned": {"r²SCAN": {"valence_band_top_eV": 0.0, "conduction_band_bottom_eV": 2.66}, "HSE06": {"valence_band_top_eV": -0.92, "conduction_band_bottom_eV": 2.95}}, "host_static_permittivity_in_r²SCAN_principal_values": [6.5, 6.9, 7.7], "r²SCAN": {"moments_and_shares": "within VASP's atomic spheres", "nearest_atoms_of_the_replaced_atom_Å": {"Mg": [1.97, 1.97], "Zn": [1.98, 1.98]}, "by_charge": {"+1": {"no_atom_moved_in_this_functional": true, "nearest_atoms_Å": {"Zn": [2.44, 2.45], "Mg": [2.5, 2.6]}, "guest_off_its_site_Å": 0.13, "largest_move_of_a_host_atom_Å": 0.76, "the_cell's_moment_μB": 0, "highest_filled_orbital": {"eV": -0.06, "percent_on_the_guest": 1}, "lowest_empty_orbital": {"eV": 3.54, "percent_on_the_guest": 2}}}}, "HSE06": {"moments_and_shares": "Hirshfeld's and Voronoi's, in our DFT code", "nearest_atoms_of_the_replaced_atom_Å": {"Mg": [1.97, 1.98], "Zn": [1.98, 1.98]}, "by_charge": {"+1": {"nearest_atoms_Å": {"Zn": [2.45, 2.45], "Mg": [2.47, 2.6]}, "guest_off_its_site_Å": 0.14, "largest_move_of_a_host_atom_Å": 0.76, "the_cell's_moment_μB": 0, "highest_filled_orbital": {"eV": -0.05, "percent_on_the_guest": 3}, "lowest_empty_orbital": {"eV": 4.77, "percent_on_the_guest": 1}}}}, "DD-RSH-CAM": {"moments_and_shares": "Hirshfeld's and Voronoi's, in our DFT code", "nearest_atoms_of_the_replaced_atom_Å": {"Mg": [1.96, 1.97], "Zn": [1.98, 1.98]}, "by_charge": {"+1": {"nearest_atoms_Å": {"Zn": [2.45, 2.45], "Mg": [2.49, 2.6]}, "guest_off_its_site_Å": 0.13, "largest_move_of_a_host_atom_Å": 0.76, "the_cell's_moment_μB": 0, "highest_filled_orbital": {"eV": -0.08, "percent_on_the_guest": 8}, "lowest_empty_orbital": {"eV": 6.66, "percent_on_the_guest": 1}}}}}, "structure": {"host": {"relaxed_in": "r²SCAN", "relaxed_by": "our DFT code", "cell": {"a": 3.265, "b": 5.614, "c": 5.153}, "sites": [["Mg", "2a", 0, 0.1706, 0], ["Zn", "2b", 0.5, 0.333, 0.5002], ["O", "2a", 0, 0.1638, 0.6163], ["O", "2b", 0.5, 0.3324, 0.1146]], "starting_structure": "an ordered model of a disordered alloy, made by putting other elements into a structure from the Materials Project or the Crystallography Open Database and relaxing it with the learned potential PET-OMat"}, "defect_in_r²SCAN": {"supercell_vectors_Å": [[-6.529, 5.614, 5.153], [-6.529, 5.614, -5.153], [-6.529, -5.614, 5.153]], "the_16_nearest_atoms_from_the_guest_by_charge_Å": {"+1": [["Zn", -1.96, 1.16, -0.89], ["Zn", 1.96, 1.16, -0.89], ["Mg", 0.0, -2.3, -0.97], ["Mg", 0.0, 0.05, 2.6], ["O", 1.69, 1.0, 2.52], ["O", -1.69, 1.01, 2.52], ["O", 0.0, -1.89, 2.59], ["O", -1.65, -2.83, -0.15], ["O", 1.66, -2.83, -0.15], ["O", -3.31, 0.02, -0.13], ["O", 3.31, 0.02, -0.13], ["O", 1.68, 2.91, -0.15], ["O", -1.67, 2.91, -0.15], ["Mg", 0.0, 0.07, -3.39], ["O", -1.64, 0.98, -2.81], ["O", 1.65, 0.98, -2.81]]}}}, "notes": {"on all the methods": ["Charges from +1 to −1 were calculated, in a supercell of 64 atoms whose images lie 10.0 Å apart. There, at one mean-value k-point, away from Γ, VASP relaxed 28 defect structures with PBEsol, and then, with r²SCAN, the best at each charge that the defect held. A relaxation stops, often at its first step in the second functional, once it is predicted to gain under 4 meV more in the first or 8 meV in the second (16 after its first step), and that gain is counted. One that runs out of steps may have up to 50 meV left. The size correction (after Kumagai and Oba) uses a static permittivity of 6.5 to 7.7 by axis. Of the structures in PBEsol, 4 began from random distortions on the reported site, at a charge of +1. Where PBEsol left other forms near the best there, the lowest few were relaxed in r²SCAN too. That stage found no clearly lower state that is counted. Each of two sites of O had its own search through the charges. The numbers here are for the site O1, on which the defect costs least in r²SCAN, to within 0.05 eV, at a charge of +1.", "At a charge of −1 the extra electrons spread widely from each of the search's usual starting structures that settled in PBEsol, whose conduction band lies too low. So three distorted starting structures were relaxed again at a k-point where that band lies 1.02 eV higher. None gave a settled structure with those electrons localised in the gap. A DX centre isn't ruled out.", "The levels on the other site are only for information, and are from r²SCAN's energies in the first supercell, counted from HSE06's valence-band top. On O2 it costs 0.41 eV more in mid-gap, and has (+1/0) shallow, about 0.084 eV from the conduction-band bottom by a hydrogen-like model.", "Only the nearest neighbours are listed, so longer bonds may be left out.", "An element's sites are numbered in the order in which the structure lists them.", "Every value leaves out spin–orbit coupling, which in r²SCAN hardly changes the host's gap.", "The host was relaxed with its symmetry kept. On a coarser k-mesh that both codes took, VASP's gap with the supercell's PAW files differs from our DFT code's in HSE06 by −0.040 eV (−1.0%), and in DD-RSH-CAM by −0.059 eV (−1.0%). The conduction-band bottom is set by our DFT code's gap, so depths below it from VASP's cells would change by as much against VASP's own.", "DD-RSH-CAM's share of exact exchange comes from the electronic permittivity in r²SCAN, and wasn't made self-consistent. Fitted to the screening in the random-phase approximation on r²SCAN's bands, its inverse range is 1.39 Å⁻¹.", "The search can still miss a lower structure. In 91 settled defects of a random sample, twelve further random starting structures at each charge that they held lowered the least energy at some Fermi level by over 0.1 eV in 11, in r²SCAN's first supercell. The median of those falls was 0.4 eV (17% of the gap), and the largest 1.9 eV. Counting unstable charges too, 27 of 424 states fell by over 0.1 eV. This record's values include no such further random structures.", "To scale any error here, 0.1 eV is 2.6% of this crystal's gap in HSE06. The tests and other runs of ours that the methods' notes cite mostly used earlier builds of the programs."], "on r²SCAN": ["Aligned by the mean electrostatic potential, HSE06's valence-band top lies 0.92 eV below r²SCAN's, and its conduction-band bottom 0.29 eV above r²SCAN's, whose gap is 2.66 eV with the supercell's settings. Unless it is said below, a deep level stays put while those edges move, so its depth changes by that edge's shift.", "With r²SCAN, VASP also relaxed the states that are stable or nearly so in a larger supercell, of 160 atoms whose images lie 13.1 Å apart, and corrected them likewise. That changed their energies by −0.08 eV at +1. The results include those changes, while the structures are the first cell's. Any other charge takes the change of the nearest one that was repeated. Counting from the valence-band top, the first cell alone gave (+1/0) shallow, about 0.084 eV from the conduction-band bottom by a hydrogen-like model.", "The level (+1/0) is shallow: no deeper state of its electron was found by a search that began in PBEsol, and a hydrogen-like model with a calculated band mass of 0.3 free-electron masses binds it by roughly 0.084 eV.", "At a charge of +1, it has 2 Zn at 2.44 Å and 2 Mg at 2.50 to 2.60 Å, where O had 2 Mg at 1.97 Å and 2 Zn at 1.98 Å, and one Mg atom has moved 0.8 Å away from the defect's site.", "These energies put the crystal 51 meV per atom above its competing phases of other formulas, so it is taken as level with them, which narrows the chemical potentials' range or fixes them.", "Br₂ and O₂ are taken as no richer than at 1000 K and 1 bar, and all else is at 0 K. With the Fermi level less than 1.45 eV above the valence-band top its energy is below zero, so it would form until it had pushed the Fermi level back. No growth is in equilibrium with so unstable a crystal. ", "The supercell's shape and volume were held, and the strain around this Br reaches its images, so the formation energies may be too high or too low.", "HSE06 often makes so wide a gap too narrow, by a few tenths of an eV or, in the widest, by over 2 eV, so levels may lie further from one edge or both than is given, and one just inside the true gap may be missed. The edges' error also passes into the formation energies of charged states, and of those with a shallow or localised carrier.", "The chemical potentials rest on energies at 0 K in r²SCAN, by our DFT code, of the elements, the host and any competing phases, each relaxed within its symmetry and searched for lower magnetic states in small cells. Those phases were picked from lists of known and predicted crystals by earlier calculations and learned potentials' estimates, so one may have been missed. Unmeasured cells that seem to be only the host with a little of the guest weren't counted."], "on HSE06": ["Our DFT code then relaxed the perfect cell and two of the defect's structures in HSE06, on the same lattice. The perfect cell's atoms moved by up to 0.01 Å, which gained 0.01 eV, and the defect's structures were given the same moves beforehand. The valence-band top and the gap of 3.87 eV are HSE06's by our DFT code for the crystal's own cell, whose atoms were relaxed likewise, but on a k-mesh and with its symmetry kept. That hardly changed the gap.", "At each structure's end our DFT code searched for a lower electronic state, with the net spin free. The atoms were held in that search, so it can miss a state that is lower only once they have moved. For the states that count it found none more than 0.03 eV lower.", "With r²SCAN, VASP also relaxed the states that are stable or nearly so in a larger supercell, of 160 atoms whose images lie 13.1 Å apart, and corrected them likewise. That changed their energies by −0.08 eV at +1. HSE06 wasn't run in that cell, and its energies at those charges are given the same changes. Any other charge takes the change of the nearest one that was repeated.", "As the Fermi level rises through the gap, the defect's charge goes from +1 to 0. (+1/0) is shallow: no deeper state of its electron was found, and a hydrogen-like model with a calculated band mass of 0.3 free-electron masses binds it by roughly 0.084 eV. No negative state was found to be stable in the gap.", "Counting from the valence-band top, the study from r²SCAN's energies, in the same gap, has (+1/0) shallow, about 0.084 eV from the conduction-band bottom by a hydrogen-like model.", "At a charge of +1, it has 2 Zn at 2.45 Å and 2 Mg at 2.47 to 2.60 Å, where O had 2 Mg at 1.98 Å and 2 Zn at 1.98 Å, and one Mg atom has moved 0.8 Å away from the defect's site.", "In HSE06 some of the charge is in a band at a charge of 0, so that state is left out.", "The defect's own relaxation in HSE06 gained 0.01 eV at +1.", "These further numbers aren't settled. A state at a charge of 0 isn't counted, since some of the charge is in a band. If it is counted, then by HSE06's own states, at +1 and 0, (+1/0) lies 0.51 eV inside the conduction band. The energy of so spread an electron depends on the cell. At its one k-point, the perfect crystal's lowest empty level lies 0.88 eV above the conduction-band bottom, and the electron gains up to 0.17 eV by exchange with itself.", "A shallow level's depth isn't the hybrid's own, since the model takes the mass and permittivity that the study in r²SCAN used. HSE06 often makes so wide a gap too narrow, by a few tenths of an eV or, in the widest, by over 2 eV, so levels may lie further from one edge or both than is given, and one just inside the true gap may be missed."], "on DD-RSH-CAM": ["Our DFT code then relaxed the perfect cell and two of the defect's structures in DD-RSH-CAM, on the same lattice. The perfect cell's atoms moved by up to 0.01 Å, which gained 0.01 eV, and the defect's structures were given the same moves beforehand. The valence-band top and the gap of 5.73 eV are DD-RSH-CAM's by our DFT code for the crystal's own cell, whose atoms were relaxed likewise, but on a k-mesh and with its symmetry kept. That widened the gap by 0.01 eV. DD-RSH-CAM's share of exact exchange falls from 100% at short range to 30% at long range, which is the inverse of the crystal's electronic permittivity, and is half way between at 0.3 Å.", "At each structure's end our DFT code searched for a lower electronic state, with the net spin free. The atoms were held in that search, so it can miss a state that is lower only once they have moved. For the states that count it found none more than 0.03 eV lower.", "With r²SCAN, VASP also relaxed the states that are stable or nearly so in a larger supercell, of 160 atoms whose images lie 13.1 Å apart, and corrected them likewise. That changed their energies by −0.08 eV at +1. DD-RSH-CAM wasn't run in that cell, and its energies at those charges are given the same changes. Any other charge takes the change of the nearest one that was repeated.", "As the Fermi level rises through the gap, the defect's charge goes from +1 to 0. (+1/0) is shallow: no deeper state of its electron was found, and a hydrogen-like model with a calculated band mass of 0.3 free-electron masses binds it by roughly 0.084 eV. No negative state was found to be stable in the gap.", "Counting from the valence-band top, the study from r²SCAN's energies, in HSE06's gap of 3.9 eV, has (+1/0) shallow, about 0.084 eV from the conduction-band bottom by a hydrogen-like model.", "At a charge of +1, it has 2 Zn at 2.45 Å and 2 Mg at 2.49 to 2.60 Å, where O had 2 Mg at 1.97 Å and 2 Zn at 1.98 Å, and one Mg atom has moved 0.8 Å away from the defect's site.", "In DD-RSH-CAM some of the charge is in a band at a charge of 0, so that state is left out.", "The defect's own relaxation in DD-RSH-CAM gained 0.02 eV at +1.", "These further numbers aren't settled. A state at a charge of 0 isn't counted, since some of the charge is in a band. If it is counted, then by DD-RSH-CAM's own states, at +1 and 0, (+1/0) lies 0.10 eV inside the conduction band. The energy of so spread an electron depends on the cell. At its one k-point, the perfect crystal's lowest empty level lies 0.90 eV above the conduction-band bottom, and the electron gains up to 0.57 eV by exchange with itself.", "A shallow level's depth isn't the hybrid's own, since the model takes the mass and permittivity that the study in r²SCAN used. In our tests on oxides of Zn, Cd or main-group metals, DD-RSH-CAM's gap was usually wider than the measured one, in nine of them by 0.7 eV on average. So this gap may be too wide, and levels may lie nearer one edge or both than is given."]}, "run_times": ["HSE06 single point, with a search for lower states, in our DFT code (64 atoms): 159 s on 8 vCPUs (AMD EPYC).", "HSE06 relaxation, with a search for lower states, in our DFT code, 3 runs (64 atoms): 133 to 359 s each on 8 vCPUs (AMD EPYC).", "HSE06 band edges of the host in our DFT code (8 atoms): 12 s on 16 vCPUs (AMD EPYC).", "HSE06 relaxation of the host's own cell in our DFT code (8 atoms): 16 s on 8 vCPUs (AMD EPYC).", "HSE06 band edges of the host in our DFT code (8 atoms): 24 s on 8 vCPUs (AMD EPYC).", "DD-RSH-CAM single point, with a search for lower states, in our DFT code (64 atoms): 240 s on 8 vCPUs (AMD EPYC).", "DD-RSH-CAM relaxation, with a search for lower states, in our DFT code, 3 runs (64 atoms): 191 to 698 s each on 8 vCPUs (AMD EPYC, Intel Xeon).", "DD-RSH-CAM band edges of the host in our DFT code (8 atoms): 14 s on 16 vCPUs (AMD EPYC).", "DD-RSH-CAM relaxation of the host's own cell in our DFT code (8 atoms): 81 s on 8 vCPUs (Intel Xeon).", "DD-RSH-CAM band edges of the host in our DFT code (8 atoms): 54 s on 8 vCPUs (Intel Xeon).", "HSE06 single point of a reference in our DFT code, 2 runs (2 to 4 atoms): 10 to 15 s each on 8 vCPUs (AMD EPYC).", "r²SCAN single point, with a search for lower states, in our DFT code, 2 runs (64 atoms): 29 to 32 s each on 8 vCPUs (AMD EPYC).", "r²SCAN single point of a reference in our DFT code, 2 runs (2 to 4 atoms): 4 to 9 s each on 8 vCPUs (AMD EPYC, Intel Xeon)."]}